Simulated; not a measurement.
{"formula": "TlGdMo2O8", "space_group": "P-3m1", "property": "Mössbauer parameters", "of": {"nucleus": "155Gd"}, "method": {"name": "r²SCAN", "program": "dft", "known_error": "In our tests its isomer shifts missed 17 measured ones by 0.02 mm/s on average, of a range of 0.7."}, "notes": ["The parameters are for atoms at rest. Velocities are for the γ ray of 86.5 keV. The coupling is eQVzz, for the ground level's tabulated quadrupole moment Q of +1270 mb (Stone, IAEA, INDC(NDS)-0833, 2021).", "The isomer shift is against a source in SmPd₃, from the density at the nucleus by a straight line that is fitted to the measured shifts of 17 sites. Thirteen of those sites are in closely related silicides, and none is in an oxide. In our tests on three metals, Vzz was 0.4 to 1.6 times the measured one.", "Spin–orbit coupling is left out, which can move the gradients at and beside Tl and Gd. In our tests it moved some heavy elements' by next to nothing, and Bi's in Bi₂Se₃ by over half.", "The gradients are those of the magnetic state, whose order, uneven filling of the orbitals or slight distortion can give a site a gradient or an asymmetry that the structure's symmetry forbids.", "The remaining notes are on the crystal's structure and ground state.", "In a wide-gap oxide of Ti, V, Nb, Ta, Mo or W, the gap in r²SCAN is typically 0 to 15% below the measured edge of absorption, by our tests.", "r²SCAN can choose the wrong magnetic order, or give one to a crystal that really has none."], "caution": "The crystal's structure or ground state is in some doubt; see the notes after the results.", "values": {"sites": {"Gd": {"isomer_shift_mm_per_s": 0.53, "quadrupole_coupling_mm_per_s": -4.19, "Vzz_1e21_V_per_m2": -9.53, "asymmetry": 0, "Vzz_axis": "along c"}}}, "structure": {"cell": {"a": 6.015, "c": 7.584}, "sites": [["Tl", "1a", 0, 0, 0], ["Gd", "1b", 0, 0, 0.5], ["Mo", "2d", "1/3", "2/3", 0.2359], ["O", "2d", "1/3", "2/3", 1.0091], ["O", "6i", 0.1716, 0.8284, 0.3128]], "relaxed_in": "r²SCAN", "starting_structure": "a calculated one from the Open Quantum Materials Database"}, "ground_state": {"method": "r²SCAN", "program": "dft", "energy_above_hull_meV_per_atom": 39, "magnetic_order": "ferromagnetic", "kind_of_order_is_decided_in_this_method": false}, "notes_on_the_results": {"notes": ["No hyperfine field is given, since in our tests at Eu and Gd its contact part was 3 to 8 times the whole measured field.", "The remaining notes are on the crystal's structure and ground state.", "The crystal lies 39 meV per atom above another structure of this formula, one from the Materials Project in space group Pbcn.", "The magnetic order is undecided, since the lowest states are too close to rank with confidence.", "The gap depends on the order: in r²SCAN and on the same k-points, another state, with opposed spins and no net moment, has a gap that is 0.08 eV wider."]}, "run_times": {"this_property": ["r²SCAN single point with electric field gradients (12 atoms, 144 k-points, spin-polarised): 80 s on 4 vCPUs (Intel Xeon)."]}}